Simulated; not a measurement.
{"formula": "CdVO3", "space_group": "Pnma", "property": "band gap", "method": {"name": "HSE06, without phonons or spin–orbit coupling", "program": "dft", "known_error": "In our tests on seven magnetic oxides of Ti or V, HSE06's gap was 0.9 to 2.2 eV wider than the measured one."}, "notes": ["The least direct gap is taken within one spin.", "HSE06's band edges were sought on its k-mesh, at points where the ground state's bands lie at or near their edges, and where its own levels pointed to a narrower gap. So a place that symmetry doesn't fix is usually taken from those bands, and is only rough.", "Excitations within a partly filled d shell can absorb light far below this gap.", "Coordinates of k are in the reciprocal axes of the conventional cell.", "The remaining notes are on the crystal's structure and ground state.", "r²SCAN+U can choose the wrong magnetic order, or give one to a crystal that really has none.", "A U can give moments to a compound with one d electron that really has none, as it does the metal SrVO₃, and VO₂, whose ions really pair."], "structure": {"cell": {"a": 14.31, "b": 3.574, "c": 5.254}, "sites": [["Cd", "4c", 0.1802, 0.25, 0.127], ["V", "4c", 0.4186, 0.25, 0.0807], ["O", "4c", 0.056, 0.25, 0.4556], ["O", "4c", 0.3071, 0.25, 0.8874], ["O", "4c", 0.3889, 0.25, 0.3878]], "relaxed_in": "r²SCAN+U (U = 1 eV on V)", "starting_structure": "a measured one from the Crystallography Open Database"}, "values": {"band_gap_eV": 2.82, "gap_type": "indirect", "valence_top_at": "Γ", "conduction_bottom_at": "near k = (0.08, 0.48, 0.47)", "least_direct_gap_eV": 2.91, "least_direct_gap_at": "Γ", "sizes_of_the_largest_moments_within_atomic_spheres_μB": {"V": 0.72}}, "ground_state": {"method": "r²SCAN+U", "program": "dft", "energy_above_hull_meV_per_atom": 0, "band_gap_eV": 1.34, "magnetic_order": "ferromagnetic"}, "notes_on_the_results": {"notes": ["Both edges belong to the majority spin."]}, "run_times": {"this_property": ["HSE06 single point with band energies (20 atoms, 24 k-points, bands at 5 k-points, spin-polarised): 66 s on 16 vCPUs (AMD EPYC)."]}}